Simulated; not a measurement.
{"property": "capture of carriers at a defect's level", "host": "α-quartz SiO₂", "formula": "SiO2", "space_group": "P3_221", "defect": "P on a site of Si next to P on a site of Si", "symbol": "P_Si–P_Si", "level": "(+2/+1)", "series": ["Capture at the levels of P_Si–P_Si in α-quartz SiO₂", "Capture at the (+2/+1) level of P_Si in α-quartz SiO₂, alone and with a neighbouring defect"], "method": "Every value is calculated by DFT, and not measured, in our plane-wave PAW DFT code. Each is under its method's name: the screened hybrid HSE06; DD-r²SCAN, which is r²SCAN with a share of 1/ε∞ = 0.417 of unscreened exact exchange; the middle-range hybrid HISS; or plain r²SCAN, whose gap is too narrow. The cell has 144 sites, on r²SCAN's lattice, with one mean-value k-point and smooth cutoffs centred on 510 eV (HSE06 and HISS) and 540 eV (DD-r²SCAN and r²SCAN). Each charge's start came from a search of many sites, shapes and spins in r²SCAN and HSE06, on an earlier build. HSE06 relaxed those starts. To find two states that a downhill path joins, one charge's structure is then given the other charge and relaxed. Each method relaxed both states at those spins, and followed each along the line through the minima, with closed shells kept unpolarised. Lower electronic states were searched for at both minima's structures, and not at the other points. The points take a looser SCF tolerance than the default, which moved a test's energy by under 0.2 meV. Where the carrier leaves its orbital on the defect, the difference of the two curves is extended as a straight line. Levels have Kumagai and Oba's correction (Phys. Rev. B 89, 195205), and count from that method's own band edges. The ions beyond the cell are added, as a second vibration that a point charge displaces, to the relaxation energies, Huang–Rhys factors, light, barriers and cross-sections. Cross-sections follow Alkauskas, Yan and Van de Walle (Phys. Rev. B 90, 075202), on each method's anharmonic curves. All take HSE06's electron–phonon coupling with the bands within 26 meV of the edge, uncorrected for the cell's charge, and a point charge's Sommerfeld factor at HSE06's harmonic mean mass. That analysis is by our own code. There is no spin–orbit coupling, dispersion term, vibrational entropy or narrowing of the gap by vibrations.", "lab_check": {"result": "This kind missed most of the marks that were set before it was compared with measurements. Only its levels passed. The figures are HSE06's, mostly for Si, Ge and GaN, and no gate oxide or silicon nitride was checked.", "levels": "Passed in HSE06 and DD-r²SCAN, and missed in the other two. 55 of 57 were found, and missed by 0.13 eV on average (10% of the gap), and by up to 0.67. DD-r²SCAN's missed by 0.13, HISS's by 0.18 and r²SCAN's by 0.28. Differences within a host missed by 0.14 eV, which is 90% of their mean size, though those over 0.2 eV had the right sign in 93% of pairs. The only three in oxides (Ga₂O₃ and ZnO) were all about 0.4 eV too shallow (34 to 71% of their depth). HSE06's gaps of GaN and AlN are 8% too narrow, and the other hybrids' 5 to 16% too wide. Oxides' gaps may be further off.", "relaxation_energies": "Missed. 20 were too large by 0.17 eV on average (53% of the measured mean), as an offset and not a factor, and the other hybrids' were larger still. In GaN about 0.07 eV of that comes from how the measured ones are defined. Changes within a host were good to 28%, and those over 0.1 eV had the right sign in 96% of pairs. Ten phonon energies were 37% too low, largely as they leave out the ions beyond the cell.", "light": "Missed. All 16 energies were too low, by 0.45 eV on average (17%; DD-r²SCAN's missed by 12% and HISS's by 11%) and by up to 1.3 in ZnO, though changes over 0.2 eV within a host all had the right sign. Ten widths in GaN were within 11% on average, but their order was unreliable.", "cross_sections": "Missed badly. 30 of 44 got a value. The 16 that release under three times their relaxation energy were off by a median factor of 10, and by up to 10⁵. The other 14 were off by a median factor of about 6,000, and by up to 10¹⁰ or more, nearly all too low, as were all 7 at attractive centres.", "barriers": "Missed. The cross-sections' own had a value for only 11, which missed by 0.02 eV on average, or as much as their size. Of the 16 classical barriers on the curves, 8 were under 0.1 eV, and the rest were 0.12 to 2.3 eV. So a high barrier or a small cross-section here doesn't show that the real capture is slow."}, "known_error": "A random sample, of 69 levels of 25 defects, was repeated in HSE06 in a cell about twice as large, at one k-point. In gaps over 2 eV the levels moved by 0.3% of the gap on average, the relaxation energies by 1.5% of their mean and the barriers by 5% of theirs. In narrower gaps those were 1.3%, 7% and 27%, the last mostly in a few cases. Cross-sections typically moved under twofold, but at worst by over 10⁵ (in Ge). By the later, fuller set of those repeats, about one in nine distances between the minima, and one in seven Huang–Rhys factors, moved by 10% or more. Searching 26 crossings in all coordinates changed their barriers by about 20% of their mean, and lowered 5 by over 0.1 eV. In a small cell, VASP's HSE06 repeated 172 sums of the two relaxation energies to 0.3% of their mean in the wider gaps, and to 0.5% in the narrower. In one more it ended in another electronic state, and was 55% higher. A barrier that rests on an extended curve is rough. Searching 61 defects again, with three times the random moves, found a lower state at 7 of their 183 stable charges (4%).", "definitions": "Q is the mass-weighted distance along the straight line from the higher charge's minimum (x = 0) to the lower's (x = 1). A charge's relaxation energy is its energy at the other's structure above its own minimum. Its phonon energy is from the cell's curvature along Q about that minimum, and its Huang–Rhys factor counts the phonons in its relaxation. A barrier on the curves is the least classical energy at which the two states meet, with the carrier at its band's edge. Tunnelling or a crossing off the line can make a real activation energy far lower, and a repulsive centre's field adds to it. Marcus's is (released − λ)²/4λ, for the mean relaxation energy λ, where the two are within twofold. A capture is inverted if it releases more than the final charge's relaxation energy. Light's energies are vertical ones, between the level and that band's edge. They're given where they lie in the gap and both charges keep the carrier on the defect, and don't show that it glows. A width is at half height, for a Gaussian. It takes one vibration along the line for all those in the cell, and so is narrower than they would give wherever soft and stiff ones both take part. A cross-section is for direct capture by many phonons alone, into one final structure, and is the coefficient over √(3kT/m), with the density-of-states mass. It leaves out capture through excited or hydrogen-like states, other vibrations, Auger capture and light, so a real one can be far larger. The carrier is taken to be in its band, though many oxides trap holes by themselves. A host's atom between the sites, with an empty site beside it, has sometimes just swung aside by about 1 Å, with its bonds whole. A small v is a vacancy.", "notes_with_values_in_HSE06_unless_they_name_another_method": ["Some of these results are doubtful; see the notes after them."], "band_gap_eV": {"HSE06": 7.82, "DD-r²SCAN": 10.58, "HISS": 8.97, "r²SCAN": 6.61}, "level_above_valence_band_eV": {"HSE06": 4.76, "DD-r²SCAN": 6.52, "HISS": 5.61, "r²SCAN": 3.74}, "distance_between_the_minima_u½Å": {"HSE06": 5.37, "DD-r²SCAN": 5.62, "HISS": 5.52, "r²SCAN": 5.38}, "longest_move_of_an_atom_Å": {"HSE06": 0.62, "DD-r²SCAN": 0.63, "HISS": 0.62, "r²SCAN": 0.62}, "part_of_each_relaxation_energy_from_ions_beyond_the_cell_eV": 0.33, "states": [{"charge": 2, "net_spin_μB": 0, "structure_in_HSE06": "One P lies on a 4-fold site of Si, with 4 O at 1.51 to 1.59 Å. One P lies on a 4-fold site of Si, with 4 O at 1.51 to 1.58 Å. Those two atoms are 3.03 Å apart.", "relaxation_energy_eV": {"HSE06": 3.8, "DD-r²SCAN": 4.16, "HISS": 4.1, "r²SCAN": 3.6}, "phonon_energy_meV": {"HSE06": 38, "DD-r²SCAN": 38, "HISS": 38, "r²SCAN": 38}, "Huang_Rhys_factor": {"HSE06": 94.0, "DD-r²SCAN": 100.0, "HISS": 100.0, "r²SCAN": 89.0}}, {"charge": 1, "net_spin_μB": 1, "structure_in_HSE06": "One P lies on a 4-fold site of Si, with 4 O at 1.56 to 1.95 Å. One P lies on a 4-fold site of Si, with 4 O at 1.50 to 1.54 Å. Those two atoms are 3.20 Å apart.", "relaxation_is_a_rough_one_from_an_extended_curve_in": "HSE06, DD-r²SCAN, HISS and r²SCAN", "relaxation_energy_eV": {"HSE06": 3.49, "DD-r²SCAN": 4.31, "HISS": 4.14, "r²SCAN": 3.85}, "phonon_energy_meV": {"HSE06": 35, "DD-r²SCAN": 36, "HISS": 36, "r²SCAN": 34}, "Huang_Rhys_factor": {"HSE06": 93.0, "DD-r²SCAN": 110.0, "HISS": 110.0, "r²SCAN": 110.0}}], "electron_capture": {"reaction": "P_Si–P_Si(+2) + e⁻ → P_Si–P_Si(+1)", "centre": "attractive", "energy_released_eV": {"HSE06": 3.06, "DD-r²SCAN": 4.06, "HISS": 3.37, "r²SCAN": 2.87}, "barrier_rests_on_an_extended_curve_in": "HSE06, DD-r²SCAN, HISS and r²SCAN", "barrier_on_the_curves_eV": {"HSE06": 0.02, "DD-r²SCAN": 0.0, "HISS": 0.05, "r²SCAN": 0.08}, "Marcus's_barrier_eV": {"HSE06": 0.02, "DD-r²SCAN": 0.0, "HISS": 0.03, "r²SCAN": 0.05}, "absorbed_light_that_frees_the_carrier_eV": {"HSE06": 6.86, "DD-r²SCAN": 8.22, "HISS": 7.47, "r²SCAN": 6.47}, "doubts_on_the_cross_section": "A value over 8.7e-14 cm² passes what s-wave scattering allows at 300 K, so it only shows that the capture is very fast.", "direct_multiphonon_cross_section_at_300_K_cm²": {"HSE06": 3.8e-12, "DD-r²SCAN": 5.9e-12, "HISS": 1.3e-12, "r²SCAN": 4.5e-13}, "its_range_among_the_hybrids_in_decades": 0.7, "in_HSE06": {"coupling_eV_per_u½Å": 0.069, "coupling_taken_at": "P_Si–P_Si(+1)", "Sommerfeld_factor_at_300_K": 51.0, "coefficient_at_300_K_cm³_per_s": 6.3e-05, "cross_section_cm²": {"150 K": 7.4e-12, "450 K": 2.5e-12}, "its_activation_energy_near_300_K_eV": -0.03}}, "hole_capture": {"reaction": "P_Si–P_Si(+1) + h⁺ → P_Si–P_Si(+2)", "centre": "repulsive", "energy_released_eV": {"HSE06": 4.76, "DD-r²SCAN": 6.52, "HISS": 5.61, "r²SCAN": 3.74}, "barrier_on_the_curves_eV": {"r²SCAN": 0.0}, "Marcus's_barrier_eV": {"HSE06": 0.09, "DD-r²SCAN": 0.31, "HISS": 0.13, "r²SCAN": 0.0}, "emitted_light_eV": {"HSE06": 0.96, "DD-r²SCAN": 2.36, "HISS": 1.5, "r²SCAN": 0.13}, "its_width_at_0_K_eV": {"DD-r²SCAN": 0.81, "HISS": 0.81}, "doubts_on_the_cross_section": "In HSE06 the curves cross close to the minimum at which the coupling was taken, where a coupling that is linear in the move vanishes, so the cross-section may be off tenfold or more, mostly by being too small. A point charge overstates the repulsion of so heavy or weakly screened a carrier.", "direct_multiphonon_cross_section_at_300_K_cm²": {"HSE06": "under 1e-24", "DD-r²SCAN": "under 1e-24", "HISS": "under 1e-24"}, "in_HSE06": {"coupling_eV_per_u½Å": 0.0049, "coupling_taken_at": "P_Si–P_Si(+1)", "Sommerfeld_factor_at_300_K": 4.2e-10}}, "agreement_between_methods": {"the_level_lies": {"in the gap's upper half": "HSE06, DD-r²SCAN, HISS and r²SCAN"}, "the_lower_barrier_on_the_curves_is": {"the electron's": "HSE06, DD-r²SCAN and HISS", "the hole's": "r²SCAN"}, "the_electron's_capture_is": {"not inverted": "HSE06, DD-r²SCAN, HISS and r²SCAN"}, "the_hole's_capture_is": {"inverted": "HSE06, DD-r²SCAN, HISS and r²SCAN"}, "range_of_λ_among_the_hybrids_as_percent_of_its_mean": 15}, "atoms_in_HSE06": {"orbital_that_takes_the_carrier": "By Löwdin's projections at x = 0.5 and one k-point, which can make like atoms differ, it has 50% on P1 (mostly s), 14% on O7 (mostly p) and 12% on O5 (mostly p), and 1% on the half of the atoms that is furthest from the defect.", "columns": "atom | place at x = 0, in Å from the defect's middle | move to x = 1, in Å | moments at x = 0 and 1, in μB | Bader charges likewise", "nearest_atoms": ["P1 | -0.54 1.10 0.89 | -0.14 -0.08 0.13 | 0.00 0.50 | 3.95 3.05", "P2 | 0.54 -1.10 -0.89 | 0.08 0.06 -0.15 | 0.00 0.02 | 3.95 3.93", "O1 | -0.97 2.35 0.17 | -0.10 0.00 0.14 | 0.00 0.04 | -1.62 -1.62", "O2 | 0.81 1.32 1.52 | -0.04 -0.02 0.01 | 0.00 0.04 | -1.62 -1.62", "O3 | -0.38 -2.09 -1.55 | 0.06 -0.02 -0.04 | 0.00 0.00 | -1.62 -1.63", "O4 | 1.41 -0.41 -1.92 | 0.21 -0.22 -0.22 | 0.00 0.01 | -1.62 -1.62", "O5 | -1.55 0.61 1.91 | 0.04 0.39 0.48 | 0.00 0.15 | -1.62 -1.60", "O6 | 1.39 -1.70 0.21 | 0.02 0.05 -0.07 | 0.00 0.00 | -1.62 -1.63", "O7 | -0.41 -0.04 -0.21 | 0.28 0.23 -0.44 | 0.00 0.17 | -1.60 -1.48", "Si1 | -3.03 0.89 2.68 | -0.05 0.14 0.14 | 0.00 0.01 | 3.35 3.34"]}, "curves_in_HSE06": {"columns": "x | Q in u½Å | the cell's energy in eV above its own minimum, of P_Si–P_Si(+2) | of P_Si–P_Si(+1). Brackets mark a point that the curve leaves out, as one charge's electrons are changing their state there or before it, and a dash one that wasn't obtained.", "points": ["-0.65 | -3.48 | 2.638 | (4.661)", "-0.49 | -2.65 | 1.428 | (3.498)", "-0.34 | -1.81 | 0.622 | (2.716)", "-0.18 | -0.95 | 0.162 | (2.260)", "0.00 | 0.00 | 0.000 | (2.060)", "0.17 | 0.90 | 0.129 | (1.989)", "0.33 | 1.79 | 0.488 | 1.642", "0.50 | 2.69 | 1.036 | 1.030", "0.67 | 3.58 | 1.735 | 0.477", "0.83 | 4.48 | 2.553 | 0.120", "1.00 | 5.37 | 3.465 | 0.000", "1.18 | 6.34 | 4.529 | 0.137", "1.38 | 7.41 | 5.771 | 0.589", "1.59 | 8.54 | 7.104 | 1.384", "1.82 | 9.79 | (8.555) | 2.580"]}, "host_crystal": {"primitive_cell_Å": ["4.9192 0.0000 0.0000", "-2.4596 4.2602 0.0000", "0.0000 0.0000 5.4160"], "supercell_matrix": [[-2, 1, 0], [-2, -3, 0], [2, 1, 2]], "nearest_image_Å": 13, "means_over_directions_in_r²SCAN": {"optical_permittivity": 2.4, "static_permittivity": 4.5, "mean_longitudinal_optical_phonon_meV": 124}, "masses_of_one_band_and_valley_in_HSE06": {"electron": {"density_of_states": 0.49, "harmonic_mean": 0.49}, "hole": {"density_of_states": 4.2, "harmonic_mean": 3.0}}}, "notes_on_the_results": {"notes_with_values_in_HSE06_unless_they_name_another_method": ["P_Si–P_Si(+1) is never the lowest charge (a negative U), by at least 0.54 eV: +2 and 0 are equal at 4.22 eV from the valence band's edge.", "In the search for starts this pair at +2 lay above its separated parts at every Fermi level, so there it isn't bound, and would last only while they can't move.", "In HSE06, DD-r²SCAN, HISS and r²SCAN an atom moves by over 0.6 Å, so one straight vibration describes the change only roughly.", "In r²SCAN the curves leave out one or more points at or between the minima, from where the energy or slope breaks from their trend, so barriers beyond that are less sure.", "A level that involves a strongly relaxed state can depend on the cell. "]}, "run_times": ["HSE06 relaxation and search for lower electronic states in our DFT code, 3 runs (144 atoms): 16 to 27 s each on one H100.", "HSE06 in our DFT code: both charges' relaxations, the points of both curves, and the searches for lower electronic states (144 atoms): 155 s on one H100.", "HSE06 relaxation of the perfect supercell, and band edges in the primitive cell, in our DFT code (144 atoms): 15 s on one H200.", "HSE06 electron–phonon couplings with the band edges in our DFT code (144 atoms): 109 s on one H100.", "DD-r²SCAN in our DFT code: both charges' relaxations, the points of both curves, and the searches for lower electronic states (144 atoms): 184 s on one H100.", "DD-r²SCAN relaxation of the perfect supercell, and band edges in the primitive cell, in our DFT code (144 atoms): 14 s on one H200.", "HISS in our DFT code: both charges' relaxations, the points of both curves, and the searches for lower electronic states (144 atoms): 169 s on one H100.", "HISS relaxation of the perfect supercell, and band edges in the primitive cell, in our DFT code (144 atoms): 24 s on one H200.", "r²SCAN in our DFT code: both charges' relaxations, the points of both curves, and the searches for lower electronic states (144 atoms): 700 s on 32 vCPUs (AMD EPYC 9755).", "r²SCAN relaxation of the perfect supercell, and band edges in the primitive cell, in our DFT code (144 atoms): 10 s on 32 vCPUs (AMD EPYC)."]}